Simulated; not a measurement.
{"formula": "ScMgRuCu", "space_group": "F-43m", "property": "Bader charges", "method": {"name": "r²SCAN, with Bader's analysis of the density", "program": "our DFT code", "known_error": "In our tests on over 100 crystals, our DFT code's and VASP's mean charges of an element differed by 0.01 e in the median, and by about 0.3 e at most, in perchlorates, where our DFT code's match a calculation with all the electrons."}, "notes": ["A Bader charge is not an oxidation state: in a salt it's usually smaller, and in an alloy it also counts how the atoms share the space.", "Our own script averages the atoms' charges, and gives any maximum of the density on a bond between two like atoms of a non-metal or metalloid to those atoms.", "Electrons between the atoms, as in an electride, count as an atom's unless the density has a maximum there."], "structure": {"cell": {"a": 6.31}, "sites": [["Sc", "4a", 0, 0, 0], ["Mg", "4b", 0.5, 0.5, 0.5], ["Ru", "4c", 0.25, 0.25, 0.25], ["Cu", "4d", 0.75, 0.75, 0.75]], "relaxed_in": "r²SCAN", "starting_structure": "a calculated one from the Alexandria database"}, "values": {"mean_charges_e": {"Sc": 1.49, "Mg": 1.56, "Ru": -1.99, "Cu": -1.06}, "mean_basin_volumes_Å3": {"Sc": 10.5, "Mg": 5.5, "Ru": 27.3, "Cu": 19.5}}, "ground_state": {"method": "r²SCAN", "program": "our DFT code", "energy_above_hull_meV_per_atom": 110, "magnetic_order": "none"}, "run_times": {"this_property": ["Our DFT code, r²SCAN single point with Bader charges (4 atoms, 15×15×15 k-mesh): 20 s on 4 vCPUs (Intel Xeon)."]}}